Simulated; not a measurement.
{"formula": "PbGaBrCl2", "space_group": "P2_1/m", "property": "refractive index and optical absorption", "method": {"name": "r²SCAN with spin–orbit coupling, by independent particles, with the shift that would give HSE06's gap without the coupling, and without excitons, local fields or phonons", "program": "dft", "known_error": "In our tests it missed 15 measured gaps of compounds of Tl, Pb or Bi by 0.4 eV on average, mostly too low, and eight refractive indices were 4% too high."}, "notes": ["Each transition is smeared by 0.1 eV, which limits how well an onset is placed.", "If this is a halide perovskite, its gap with the coupling is far too narrow: in our tests by 0.5 eV with germanium, and in static cubic cells by 1.1 to 2.1 with tin and 1.5 with lead.", "The remaining notes are on the crystal's structure and ground state.", "Without spin–orbit coupling, the gap in r²SCAN+rVV10 of a halide of Tl or Pb is typically about 10% too narrow.", "With spin–orbit coupling a gap in r²SCAN+rVV10 is usually too narrow, so it needn't be nearer the real one than the gap without."], "values": {"refractive_index_at_long_wavelengths": 2.09, "electronic_permittivity": 4.38, "refractive_index_at_589_nm": 2.2, "refractive_index_at_589_nm_by_polarisation": {"along b": 2.19, "at 40° from a": 2.19, "at 26° from c": 2.22}, "birefringence_at_long_wavelengths": 0.025, "birefringence_at_589_nm": 0.036, "abbe_number": 14, "onset_of_direct_absorption_at_1_per_μm_eV": 3.42, "onset_above_band_gap_eV": 0.31, "onset_of_direct_absorption_at_10_per_μm_eV": 3.94, "direct_absorption_at_589_nm_per_μm": 0, "efficiency_of_an_ideal_solar_cell_0.5_μm_thick_by_direct_absorption_percent": 2.0}, "structure": {"cell": {"a": 7.829, "b": 4.385, "c": 9.743, "beta": 104}, "sites": [["Pb", "2e", 0.2556, 0.25, 0.0553], ["Ga", "2e", 0.7359, 0.25, 0.497], ["Br", "2e", 0.6724, 0.25, 0.1394], ["Cl", "2e", 0.3851, 0.25, 0.3787], ["Cl", "2e", 0.9292, 0.25, 0.8414]], "relaxed_in": "r²SCAN+rVV10", "starting_structure": "a calculated one from the Alexandria database"}, "ground_state": {"method": "r²SCAN+rVV10", "program": "dft", "energy_above_hull_meV_per_atom": 133, "magnetic_order": "none"}, "notes_on_the_results": {"notes": ["Every transition is moved up by 0.44 eV, which without the coupling would make the least direct gap 3.78 eV, as in HSE06. The coupling narrows r²SCAN's least direct gap by 0.61 eV, to 2.73 eV, which the shift makes 3.17 eV. It narrows r²SCAN's band gap by 0.58 eV, and the same change turns the 3.69 eV in HSE06 into 3.11 eV.", "Some polarisation reaches 1 per μm at 3.24 eV, and at 3.49 eV all of them do, a spread of 0.26 eV. The first polarisation lies at 36° from a and the last nearly perpendicular to the bc plane, 53° apart.", "Up to 10 eV, the mean ε₂, smoothed by 0.1 eV, has peaks of 6.3 at 5.1 eV and 6.5 at 6.4 eV.", "Sunlight (AM1.5G) offers 1.3 mA/cm² above the band gap of 3.11 eV, of which a film 500 nm thick on a mirror, with no reflection at its front, absorbs 0.8 by direct transitions. With only the radiative loss of a perfect absorber with that gap, a film's efficiency would be 2.0%.", "Without the coupling, by the same functional and shift, absorption would reach 1 per μm at 3.99 eV, which is 0.30 eV above its band gap of 3.69 eV; the spread between polarisations would be 0.36 eV; the index at 589 nm would be 2.14; the Abbe number would be 17.0; a film's efficiency would be 0.1%."]}, "run_times": {"this_property": ["r²SCAN single point, 2 runs (10 atoms): 14 s (32 k-points) and 24 s (120 k-points) on 4 vCPUs (Intel Xeon).", "r²SCAN single point with band energies (10 atoms, 32 k-points, bands at 89 k-points): 11 s on 16 vCPUs (Intel Xeon).", "r²SCAN single point with band energies (10 atoms, 32 k-points, bands at 26 k-points): 14 s on 4 vCPUs (Intel Xeon).", "HSE06 single point with band energies (10 atoms, 18 k-points, bands at 9 k-points): 19 s on 16 vCPUs (Intel Xeon).", "r²SCAN+SOC single point with band energies (10 atoms, 32 k-points, with a search for the band edges over many further k-points): 10 s on 16 vCPUs (Intel Xeon).", "r²SCAN+SOC single point with independent-particle optics (10 atoms, 50 k-points, 1,350-point k-mesh for the optics, 210 bands): 8.3 min on 16 vCPUs (Intel Xeon).", "r²SCAN single point with independent-particle optics (10 atoms, 50 k-points, 1,350-point k-mesh for the optics, 105 bands): 60 s on 16 vCPUs (Intel Xeon).", "r²SCAN single point with independent-particle optics (10 atoms, 60 k-points, 30-point k-mesh for the optics, 105 bands, k·p interpolation between the k-points): 75 s on 4 vCPUs (Intel Xeon).", "Together these used 2.8 vCPU-hours."]}}